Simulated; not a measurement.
{"formula": "MgMnO4", "space_group": "C222_1", "property": "orbital make-up of the electronic states", "method": {"name": "r²SCAN+U (U = 1.7 eV on Mn), with Löwdin's projections of the states", "program": "our DFT code", "known_error": "In our tests on eleven compounds of Cr to Ni, VASP's U, which acts on other orbitals than our DFT code's, gave the d states 1 to 9 points more of the valence edge, in one made the lowest empty state another band's, and moved the d states' centre up by up to 0.4 eV and the anion's p down by up to 0.6 in the five where those were compared, while another choice of orbitals often changes a share by 10 to 60% of itself."}, "notes": ["Our DFT code projects the states on free atoms' orbitals, made orthogonal by Löwdin's method, and our own script averages over energy, so counts and shares are approximate.", "A shell's centre is the mean energy of the middle 80% of its filled states, over all its element's atoms, and its marks are the means around their 10% and 90% points. Its count includes its share of the bonds, so a formally empty shell has one too.", "What a shell has below the lowest energy that is counted, as in the 2s bands of N, O and F, is left out, so its count can be short.", "Energies are from the Fermi level, and states are counted down to −12 eV. A shell may have gaps between its marks, so its centre is a mean and needn't be a level. Weight in a distant band can pull a mark far out, and the centre too.", "The U lowers the filled states of the shell that it acts on and raises the empty ones, so these figures depend on its size.", "Densities of states are of both spins, and are converged to about 5%, except beside narrow peaks and in dips. Those at the Fermi level are averaged over about 0.1 eV, so beside a steep edge they take in its tail.", "The rest of the states lies in shells that aren't named, such as most elements' outer s, or in no orbital, as between the atoms. Most metals' empty p shells aren't projected on, so their neighbours' counts and shares take in part of that weight.", "The remaining notes are on the crystal's structure and ground state.", "r²SCAN+U can choose the wrong magnetic order, or give one to a crystal that really has none.", "With a U, an order of the d orbitals can distort a crystal far more than it really does."], "caution": "The crystal's structure or ground state is in some doubt; see the notes after the results.", "structure": {"cell": {"a": 5.45, "b": 8.261, "c": 6.351}, "sites": [["Mg", "4a", 0.0038, 0, 0], ["Mn", "4b", 0, 0.36, 0.25], ["O", "8c", 0.0004, 0.2482, 0.4577], ["O", "8c", 0.2466, 0.0255, 0.7481]], "relaxed_in": "r²SCAN+U (U = 1.7 eV on Mn)", "starting_structure": "a calculated one, made by putting other elements into a structure from the Materials Project or the Crystallography Open Database and relaxing it with the learned potential PET-OMat"}, "values": {"filled_shells": {"Mn 3d": {"electrons_per_atom": 4.7, "centre_eV": -5.22, "lower_mark_eV": -6.3, "upper_mark_eV": -2.2}, "O 2p": {"electrons_per_atom": 4.8, "centre_eV": -3.54, "lower_mark_eV": -5.8, "upper_mark_eV": -1.7}}, "states_at_the_fermi_level_per_eV_per_atom": 0.16, "mean_states_per_eV_per_atom_in_ranges_from_the_fermi_level": {"−1.5 to 0 eV": 0.15, "−0.3 to 0 eV": 0.42, "0 to 0.3 eV": 0.28, "0 to 1.5 eV": 0.12}, "shares_at_the_fermi_level_percent": {"O 2p": 61, "Mn 3d": 36, "the rest": 3}, "states_at_the_fermi_level_per_eV_per_atom_of_its_element": {"Mn 3d": 0.34, "O 2p": 0.14}}, "ground_state": {"method": "r²SCAN+U", "program": "our DFT code", "energy_above_hull_meV_per_atom": 256, "magnetic_order": "ferromagnetic"}, "notes_on_the_results": {"notes": ["Within 1.5 eV of the Fermi level the density of states, per eV and atom and averaged over about 0.1 eV, is highest (0.51) at −0.15 eV. It stays above half of that from −0.33 to −0.03 eV. Unaveraged, it is under 0.002, as in a gap or a very light band, from about +0.78 to +1.43 eV.", "The remaining notes are on the crystal's structure and ground state.", "The crystal's structure is within 0.1 Å of space group Cmcm.", "The crystal's relaxation began in space group Cmcm with 12 atoms in the primitive cell, and didn't keep that symmetry.", "The gap depends on the magnetic order: on the k-points of the final runs in r²SCAN+U, an order with opposed spins at +14.9 meV per Mn has a gap of about 0.4 eV, where the given order has none.", "The electrons with a U may settle in several states, and this is the lowest that a search found in this cell.", "The crystal comes out as a metal with its U, which suits insulators: a U favours moments, and an order of charges or orbitals that would open a gap can be missed."]}, "run_times": {"this_property": ["Our DFT code, r²SCAN+U single point with density of states (12 atoms, 384 k-points, 2,475-point k-mesh for the density of states, spin-polarised): 2.4 min on 16 vCPUs (AMD EPYC)."]}}